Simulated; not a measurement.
{"formula": "PbMgHgF6", "space_group": "P-31c", "property": "effective masses", "method": {"name": "r²SCAN without spin–orbit coupling or phonons, as the bare bands' conductivity masses, averaged over each edge's carriers at 300 K", "program": "The DFT code and BoltzTraP2 26.3.1", "known_error": "In our tests against HSE06 with spin–orbit coupling, r²SCAN's mean masses were 8% off for the electrons of 12 semiconductors and 13% off for the holes of nine, which were mostly too light."}, "notes": ["A carrier's mass is the harmonic mean over directions.", "The distance to the next band is the least at one k-point, among the states within 0.1 eV of the edge.", "Spin–orbit coupling on its heavy atoms can change the masses markedly.", "Coordinates of k are in the reciprocal axes of the conventional cell.", "The remaining notes are on the crystal's structure and ground state.", "Without spin–orbit coupling, the gap in r²SCAN of a halide of Tl or Pb is typically about 10% too narrow.", "With spin–orbit coupling a gap in r²SCAN is usually too narrow, so it needn't be nearer the real one than the gap without."], "structure": {"cell": {"a": 5.702, "c": 9.994}, "sites": [["Pb", "2b", 0, 0, 0], ["Mg", "2c", "1/3", "2/3", 0.25], ["Hg", "2d", "2/3", "1/3", 0.25], ["F", "12i", 0.0413, 0.3769, 0.1393]], "relaxed_in": "r²SCAN", "starting_structure": "a calculated one from the Alexandria database"}, "values": {"electron_mass_mₑ": 0.91, "electron_masses_by_direction_mₑ": {"in the ab plane": 0.8, "along c": 1.2}, "electron_density_of_states_mass_mₑ": 0.89, "effective_density_of_conduction_states_at_300_K_per_cm3": 2.1e+19, "conduction_bottom_at": "Γ", "distance_to_the_next_conduction_band_eV": 0.33, "hole_mass_mₑ": 1.5, "hole_masses_by_direction_mₑ": {"in the ab plane": 1.6, "along c": 1.5}, "hole_density_of_states_mass_mₑ": 2.3, "effective_density_of_valence_states_at_300_K_per_cm3": 9e+19, "valence_top_at": "near k = (0.34, 0.33, 0.42)", "distance_to_the_next_valence_band_eV": 0.35}, "ground_state": {"method": "r²SCAN", "program": "dft", "energy_above_hull_meV_per_atom": 55, "magnetic_order": "none"}, "run_times": {"this_property": ["r²SCAN single point with band energies, 5 runs (18 atoms, 48 k-points): from 5 s (bands at 40 k-points) to 28 s (bands at 320 k-points) on 16 vCPUs, summing to 85 s.", "r²SCAN single point with band energies (18 atoms, 48 k-points, bands at 1 k-point): 5 s on 4 vCPUs (AMD EPYC).", "BoltzTraP2, band interpolation and Boltzmann transport (18 atoms, 4 bands, 300 irreducible k-points): 6 s on 4 vCPUs (AMD EPYC).", "Together these used 23 vCPU-minutes."]}}